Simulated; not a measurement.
{"formula": "La4CuNiO8", "space_group": "C2/m", "property": "relaxed structure and formation energy", "method": {"name": "r²SCAN+U (U = 2.4 eV on Ni)", "program": "dft", "known_error": "On oxides and halides with a U in our tests, it missed measured formation enthalpies by 0.03 eV per atom and volumes by 1% on average. Its competing phases and elements may have used any of our builds. Put on one zero, their energies agreed within 0.13 meV per atom in nine of ten, but about one magnetic run in fifty ended in another state."}, "notes": ["A learned potential took the relaxation's first steps, and DFT finished it. No distortion of lower symmetry was looked for, except any that an order of spins or orbitals brings, so the crystal may be unstable against one.", "The hull is built from a list of measured and predicted phases of these elements, in the same method. Most of those were relaxed by a learned potential and then loosely by DFT, which in a few left the potential's cell as it was.", "The energies of the metals with a U, and of O₂, F₂ and Cl₂, each have a shift that is fitted to measured formation enthalpies.", "A label such as La1 counts that element's sites, in the structure's order.", "The formation energy is relative to double hcp La, fcc Cu, Ni's fitted energy and O₂'s fitted energy.", "Our list of phases has no other structure of this formula, so none was compared.", "The relaxed crystal is itself among the listed phases, one from the Materials Project.", "r²SCAN binds monovalent Cu in oxides too weakly against divalent Cu and the metal, by about 0.1 eV for each Cu atom in our test against measurement. So it makes Cu₂O unstable against CuO and Cu, though the real one is stable.", "Its gap is called direct or indirect in the zone of the magnetic cell, which is twice as large as the crystal's primitive cell and folds its bands.", "r²SCAN+U can choose the wrong magnetic order, or give one to a crystal that really has none."], "caution": "Some of these results are doubtful; see the notes after them.", "structure": {"cell": {"a": 13.395, "b": 3.844, "c": 7.674, "beta": 106.21}, "sites": [["La", "4i", 0.359, 0, 0.6822], ["La", "4i", 0.3663, 0, 0.1873], ["Cu", "2a", 0, 0, 0], ["Ni", "2c", 0, 0, 0.5], ["O", "2b", 0, 0.5, 0], ["O", "2d", 0, 0.5, 0.5], ["O", "4i", 0.0068, 0, 0.758], ["O", "4i", 0.1735, 0, 0.5747], ["O", "4i", 0.189, 0, 0.1168]], "relaxed_in": "r²SCAN+U (U = 2.4 eV on Ni)", "before_relaxation": {"source": "a calculated one from the Alexandria database", "space_group": "C2/m", "cell": {"a": 13.447, "b": 3.884, "c": 7.734, "beta": 105.81}, "sites": [["La", "4i", 0.3555, 0, 0.6822], ["La", "4i", 0.3682, 0, 0.1929], ["Cu", "2a", 0, 0, 0], ["Ni", "2c", 0, 0, 0.5], ["O", "2b", 0, 0.5, 0], ["O", "2d", 0, 0.5, 0.5], ["O", "4i", 0.0145, 0, 0.7626], ["O", "4i", 0.173, 0, 0.5672], ["O", "4i", 0.1926, 0, 0.1346]]}}, "values": {"formation_energy_eV_per_atom": -2.98, "energy_above_hull_meV_per_atom": 27, "band_gap_eV": 1.58, "gap_is_direct": false, "least_direct_gap_eV": 1.59, "density_g_per_cm3": 7.05, "volume_Å3_per_atom": 13.55, "magnetic_order": "antiferromagnetic", "kind_of_order_is_decided_in_this_method": true, "net_moment_μB_per_formula_unit": 0.0, "dimensions_of_bonding": 3, "is_polar": false, "nearest_neighbours_Å": {"Cu–O": 1.88, "Ni–O": 1.92, "La–O": 2.28}, "neighbours": {"La1 and La2": "9 O at 2.28 to 2.95 Å", "Cu": "6 O (2 at 1.88, 2 at 1.92 and 2 at 2.44 Å) [CuO₆ octahedron, uneven bonds]", "Ni": "6 O (2 at 1.92, 2 at 1.96 and 2 at 2.23 Å) [NiO₆ octahedron, uneven bonds]", "O1": "2 Cu at 1.92 Å (180° apart) and 4 La (2 at 2.59 and 2 at 2.63 Å)", "O2": "2 Ni at 1.92 Å (180° apart) and 4 La (2 at 2.56 and 2 at 2.64 Å)", "O3": "1 Cu at 1.88 Å, 1 Ni at 1.96 Å (Cu–O–Ni 175°) and 4 La (2 at 2.52 and 2 at 2.70 Å)", "O4": "1 Ni at 2.23 Å and 5 La (1 at 2.39, 2 at 2.70 and 2 at 2.80 Å)", "O5": "5 La (1 at 2.28, 2 at 2.65 and 2 at 2.95 Å) and 1 Cu at 2.44 Å"}, "shortest_distances_of_other_pairs_Å": {"La–Ni": 3.2, "La–Cu": 3.23, "La–La": 3.53, "Cu–Ni": 3.84, "Cu–Cu": 3.84, "Ni–Ni": 3.84}, "lowest_mixture_of_other_formulas": [{"formula": "La4CuO7", "space_group": "C2/m", "share_of_atoms": 0.857, "formation_energy_eV_per_atom": -3.303, "structure_is_from": "Alexandria"}, {"formula": "NiO", "space_group": "Fm-3m", "share_of_atoms": 0.143, "formation_energy_eV_per_atom": -1.234, "structure_is_from": "the Materials Project"}], "energy_above_that_mixture_meV_per_atom": 27}, "notes_on_the_results": {"notes": ["Through its 9 O, La1 shares faces with 5 La, 2 Cu and 2 Ni, edges with 4 La, and corners with 8 La and 1 Ni. Through its 9 O, La2 shares faces with 5 La, 2 Cu and 2 Ni, edges with 4 La, and corners with 8 La and 1 Cu. Through its 6 O, Cu shares faces with 8 La, and corners with 2 La, 2 Cu (Cu–O–Cu 180°) and 2 Ni. Through its 6 O, Ni shares faces with 8 La, and corners with 2 La, 2 Cu and 2 Ni (Ni–O–Ni 180°).", "Occupations of the d shells' natural orbitals, out of 1 for each spin, with U = 2.4 eV on Ni: Ni, majority 0.99 × 4, 0.97 and minority 0.99 × 3, 0.22, 0.15.", "The crystal has moments on Cu, which has no U, and in our tests on such compounds the gap in r²SCAN+U was typically a third of HSE06's."]}, "run_times": {"relaxation_and_ground_state": ["The learned potential PET-OMat, first guess at the structure, which DFT may not use (14 atoms): 12 s on 4 vCPUs (AMD EPYC).", "r²SCAN+U single point, 3 runs (14 atoms): from 13 s (120 k-points, light settings) to 23 s (60 k-points, spin-polarised) on 4 vCPUs (AMD EPYC), summing to 55 s.", "r²SCAN+U single point, 16 runs (spin-polarised): from 9 s (14 atoms, 120 k-points, light settings) to 2.3 min (14 atoms, 540 k-points) on 16 vCPUs (AMD EPYC), summing to 8.3 min.", "r²SCAN+U search for the lowest filling of the orbitals (14 atoms, 16 k-points, spin-polarised, light settings): 36 s on 4 vCPUs (AMD EPYC).", "r²SCAN+U relaxation, 2 runs (spin-polarised): 86 s (14 atoms, 225 k-points, 7 steps) and 91 s (28 atoms, 120 k-points, 5 steps) on 16 vCPUs (AMD EPYC).", "r²SCAN+U single point with band energies, 2 runs (28 atoms, 120 k-points, spin-polarised): 56 s (bands at 36 k-points) and 99 s (bands at 126 k-points) on 16 vCPUs (AMD EPYC).", "Together these used 3.8 vCPU-hours."]}}